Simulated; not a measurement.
{"formula": "Pt3Se4", "space_group": "R-3m", "property": "plasma frequency and Fermi velocity", "method": {"name": "r²SCAN+rVV10", "program": "The DFT code and BoltzTraP2 26.3.1", "known_error": "In our tests on 28 metals, its plasma frequencies missed the measured ones by 13% in the median and were mostly too high, most of all in the magnets Fe and FeSn, at 1.7 and 2.6 times the measured."}, "notes": ["BoltzTraP2 interpolated the bands from 420 irreducible k-points. The sums over the Fermi surface are at 300 K, without spin–orbit coupling. The plasma frequency is Drude's, unscreened. All electrons are taken to have one mean free path λ, which isn't calculated. Correlations that make electrons heavier are left out."], "structure": {"cell": {"a": 3.741, "c": 34.63}, "sites": [["Pt", "3a", 0, 0, 0], ["Pt", "6c", 0, 0, 0.1436], ["Se", "6c", 0, 0, 0.296], ["Se", "6c", 0, 0, 0.4443]], "relaxed_in": "r²SCAN+rVV10", "starting_structure": "a calculated one from the Alexandria database"}, "values": {"plasma_frequency_eV": 3.9, "rms_fermi_velocity_1e5_m_per_s": 6.15, "resistivity_times_mean_free_path_1e-16_ohm_m2": 20.6, "lowest_plasma_frequency_eV": 2.51, "highest_plasma_frequency_eV": 4.43, "resistivity_times_mean_free_path_along_best_axis_1e-16_ohm_m2": 16.1, "resistivity_times_mean_free_path_along_worst_axis_1e-16_ohm_m2": 47.4}, "ground_state": {"method": "r²SCAN+rVV10", "program": "dft", "energy_above_hull_meV_per_atom": 24, "magnetic_order": "none"}, "notes_on_the_results": {"notes": ["The plasma frequency is 4.43 eV in the ab plane and 2.51 along c, with a root mean square of 3.90.", "The resistivity times λ is 16.1 × 10⁻¹⁶ Ω m² in the ab plane and 47.4 along c, with a harmonic mean of 20.6."]}, "run_times": {"this_property": ["r²SCAN+rVV10 single point with band energies (7 atoms, 432 k-points, bands at 72 k-points): 13 s on 4 vCPUs (AMD EPYC).", "r²SCAN+rVV10 single point with band energies, 4 runs (7 atoms, 432 k-points): from 8 s (bands at 160 k-points) to 13 s (bands at 320 k-points) on 16 vCPUs (AMD EPYC), summing to 44 s.", "BoltzTraP2, band interpolation and Boltzmann transport, 3 runs (7 atoms, 4 bands): from 4 s (72 irreducible k-points) to 4 s (420 irreducible k-points) on 4 vCPUs (Intel Xeon), summing to 12 s.", "Together these used 13 vCPU-minutes."]}}